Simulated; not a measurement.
{"formula": "Ba2AuSi", "space_group": "Cmcm", "property": "optical response and colour of a metal", "method": {"name": "r²SCAN", "program": "dft", "known_error": "In our tests on 21 metals, its reflectance near 633 nm missed the measured one by 4 percentage points in the median, but by 19 to 28 in copper, TiN and AuAl₂, and in an earlier test by 38 in VN."}, "notes": ["The spectrum is that of independent particles, without local fields or spin–orbit coupling. The free electrons' damping isn't calculated, but taken as 0.1 eV. The transitions between bands are smeared by 0.1 eV, and their lifetimes, which would smooth peaks and dips, are left out.", "A reflectance is a flat surface's at normal incidence, and the colour is that of its mirror reflection in daylight. They and ε are means over polarisations. The film is free-standing and has that mean ε, and the sunlight is AM1.5G. The sphere is far smaller than the wavelength, and a value for a range is a mean over photon energy. The dip is the lowest clear local minimum from 390 to 750 nm, and its place is only rough.", "r²SCAN puts the filled d bands of Au too high, so any transitions from them begin too low, in a true metal by some tenths of an eV.", "The lowest plasmon is taken as the first energy at which ε₁ rises through zero with an ε₂ under 2, or under 5 if that zero is sharp. The strongest peak of energy loss can lie far higher. Over 8 eV ε₁ often grazes zero, so the plasmon can be many eV wide, and another zero could have counted. Its energy hasn't been tested against measurement."], "values": {"unscreened_plasma_energy_of_free_electrons_eV": 3.01, "least_unscreened_plasma_energy_over_polarisations_eV": 0.8, "polarisation_of_plasmon_and_onset": "along c", "lowest_plasmon_eV": 8.6, "interband_onset_eV": null, "reflectance_percent": {"450 nm": 31, "550 nm": 37, "633 nm": 36, "650 nm": 37}, "permittivity_at_633_nm": {"ε1": 0.67, "ε2": 7.3}, "dip_in_reflectance": {"wavelength_nm": 600, "reflectance_percent": 34}, "interband_ε2": {"0.5 eV": 7.4, "0.75 eV": 21, "1 eV": 22, "1.25 eV": 20, "1.5 eV": 13, "2 eV": 7.1, "3 eV": 6.8, "5 eV": 6.0}, "colour_CIELAB": {"L*": 66, "a*": -4, "b*": 7, "C*": 8}, "sunlight_absorbed_by_an_opaque_piece_percent": 54, "daylight_through_a_10_nm_film_percent": 48, "width_of_hyperbolic_range_eV": 0.29, "absorption_of_a_small_sphere_in_water_um2_per_um3": {"400 to 700 nm": 24, "700 to 1350 nm": 10}, "mean_interband_ε2_from_800_to_2500_nm": 18}, "structure": {"cell": {"a": 4.967, "b": 26.232, "c": 4.296}, "sites": [["Ba", "4c", 0, 0.0646, 0.25], ["Ba", "4c", 0, 0.3145, 0.25], ["Au", "4c", 0, 0.1903, 0.25], ["Si", "4c", 0, 0.4739, 0.25]], "relaxed_in": "r²SCAN", "starting_structure": "a calculated one from the Alexandria database"}, "ground_state": {"method": "r²SCAN", "program": "dft", "energy_above_hull_meV_per_atom": 64, "magnetic_order": "none"}, "notes_on_the_results": {"notes": ["The free electrons' plasma energy is 3.01 eV (3.4 along a, 0.8 along b and 3.8 along c). The plasmon is given for light polarised along c, where the crystal conducts best. That polarisation's ε₁ first rises through zero at 0.71 eV, but with an ε₂ of 17 that is too damped to count as a plasmon. The lowest zero that is sharp, or has little loss, is the plasmon at 8.60 eV.", "Up to 8 eV, the mean ε₂ of the transitions between bands has a local peak of 23 at 1.1 eV. For light polarised along c, the ε₂ of the transitions between bands is already over 1 at 0.3 eV, the lowest energy that is looked at, so no onset is given. A clear window, in which it stays under 1 just above the plasmon, is looked for only where the plasmon lies under 5 eV.", "At 633 nm, by axis, ε is 0.84 + 5.7i along a, 2.4 + 8.3i along b and −1.2 + 8.0i along c. Depending on the polarisation, it reflects 30% along a, 35% along b and 42% along c, a contrast of 12 points.", "The absorption of a small sphere of it in water has no strong, clear peak between 0.5 and 5 eV, but rises to 59 μm² per μm³ by 5 eV. The sphere's plasmon needs ε₁ near −3.5 and a small ε₂.", "From 0.3 eV, the lowest energy that is looked at, to 0.59 eV the crystal is hyperbolic: ε₁ is negative for one polarisation and positive for another, and in both larger in size than ε₂. The loss matters least at 0.47 eV, where ε is −30 + 20i along a, 21 + 9.0i along b and −40 + 17i along c. Its upper end is set by the negative ε₁, and just beyond it ε is −13 + 14i along c."]}, "run_times": {"this_property": ["r²SCAN single point with independent-particle optics (8 atoms, 200 k-points, 100-point k-mesh for the optics, 139 bands, k·p interpolation between the k-points): 1.7 min on 4 vCPUs (AMD EPYC)."]}}